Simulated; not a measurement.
{"formula": "Ti2AuAl2", "space_group": "P4/mbm", "property": "electric field gradients and quadrupole couplings", "method": {"name": "r²SCAN", "program": "dft", "known_error": "These runs use's own PAW data, which differ from the ground state's."}, "notes": ["The gradients are for atoms at rest. Vzz is the tensor's principal value of largest size. A coupling is the size of eQVzz/h, for the isotope's tabulated quadrupole moment Q (Stone, IAEA, INDC(NDS)-0833, 2021).", "Spin–orbit coupling is left out, which can move the gradients at and beside Au. In our tests it moved some heavy elements' by next to nothing, and Bi's in Bi₂Se₃ by over half."], "caution": "Some of these results are doubtful; see the notes after them.", "structure": {"cell": {"a": 6.422, "c": 4.026}, "sites": [["Ti", "4g", 0.1581, 0.6581, 0], ["Au", "2b", 0, 0, 0.5], ["Al", "4h", 0.361, 0.861, 0.5]], "relaxed_in": "r²SCAN", "starting_structure": "a calculated one from the Alexandria database"}, "values": {"sites": {"Ti": {"Vzz_1e21_V_per_m2": -4.32, "asymmetry": 0.12, "isotope": "49Ti", "quadrupole_coupling_size_MHz": 25.8, "highest_NQR_line_MHz": 5.52}, "Au": {"Vzz_1e21_V_per_m2": -0.04}, "Al": {"Vzz_1e21_V_per_m2": -1.23, "asymmetry": 0.26, "isotope": "27Al", "quadrupole_coupling_size_MHz": 4.35, "highest_NQR_line_MHz": 1.29}}}, "ground_state": {"method": "r²SCAN", "program": "dft", "energy_above_hull_meV_per_atom": 75, "magnetic_order": "none"}, "notes_on_the_results": {"notes": ["At Au, a coarser mesh of k-points changes the gradient by 27%.", "By Löwdin's projections in the DFT code, Au's d orbitals hold 9.52 electrons, and dxy + dx²−y² − (dxz + dyz)/2 − dz² is −0.11, with z along the axis of Vzz. These counts move charge from anions to cations, so they compare only between sites with like neighbours, and to about 0.03 electron. A positive imbalance makes Vzz more positive, but uneven p orbitals, which aren't counted, often outweigh it.", "The gradient at Au is less sure than the known error says. Those of linear gold(I) were 11 to 38% too small, and those of square-planar gold(III) up to 1.9 mm/s off, most of all where the measured one is near zero.", "At Ti and Al, a coarser mesh of k-points may change the gradient by up to a quarter, or by 0.04 × 10²¹ V/m² where it is small.", "At Au the asymmetry comes out as 0.00, with Vzz along c, and 197Au's coupling and highest NQR line as 0.526 and 0.263 MHz. Only Vzz is given as a value, and it shows only that the gradient is near zero, since in a metal so small a one may be mostly the k-mesh's noise."]}, "run_times": {"this_property": ["r²SCAN single point with electric field gradients (10 atoms, 2,268 k-points): 38 s on 4 vCPUs (Intel Xeon).", "r²SCAN single point with electric field gradients on a coarser k-mesh as a check (10 atoms, 1,078 k-points): 34 s on 4 vCPUs (Intel Xeon).", "r²SCAN single point (10 atoms, 512 k-points): 19 s on 4 vCPUs (AMD EPYC).", "Together these used 6.1 vCPU-minutes."]}}